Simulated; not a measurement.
{"formula": "BeAl6O10", "space_group": "P2_1/c", "property": "relaxed structure and ground state", "method": {"name": "r²SCAN", "program": "dft", "in_general": "The crystal is relaxed with density functional theory in a plane-wave PAW code, using r²SCAN, a meta-GGA functional, with spin. DFT starts from a learned potential's guess (PET-MAD or PET-OMat) where that lies near the starting structure, and from the starting structure too where the guess goes far. A few collinear magnetic orders are tried wherever a moment survives, and the relaxation keeps the starting symmetry unless such an order lowers it. All this is at 0 K, for perfectly ordered crystals, without zero-point energy, spin–orbit coupling, a Hubbard U or long-range dispersion forces."}, "values": {"volume_Å3_per_atom": 8.66, "density_g_per_cm3": 3.73, "formation_energy_eV_per_atom": -3.272, "cohesive_energy_eV_per_atom": 6.43, "band_gap_eV": 6.39, "least_direct_gap_eV": 6.39, "magnetic_order": "none"}, "structure": {"cell": {"a": 8.923, "b": 13.818, "c": 9.552, "beta": 90.03}, "sites": [["Be", "4e", 0.156, 0.1443, 0.1255], ["Be", "4e", 0.344, 0.6453, 0.3723], ["Al", "4e", 0.0585, 0.1493, 0.459], ["Al", "4e", 0.1228, 0.6407, 0.5449], ["Al", "4e", 0.1291, 0.5412, 0.28], ["Al", "4e", 0.1299, 0.7484, 0.2942], ["Al", "4e", 0.1402, 0.5421, 0.8069], ["Al", "4e", 0.1454, 0.1557, 0.7903], ["Al", "4e", 0.3538, 0.6552, 0.039], ["Al", "4e", 0.3654, 0.0397, 0.0301], ["Al", "4e", 0.3657, 0.0426, 0.5582], ["Al", "4e", 0.3702, 0.2483, 0.0455], ["Al", "4e", 0.3768, 0.1405, 0.2949], ["Al", "4e", 0.4433, 0.6489, 0.7056], ["O", "4e", 0.0005, 0.0591, 0.852], ["O", "4e", 0.0046, 0.7433, 0.6311], ["O", "4e", 0.0078, 0.0497, 0.3624], ["O", "4e", 0.0087, 0.6555, 0.8689], ["O", "4e", 0.0193, 0.6465, 0.3765], ["O", "4e", 0.2415, 0.6489, 0.7108], ["O", "4e", 0.245, 0.0558, 0.7095], ["O", "4e", 0.2452, 0.15, 0.9706], ["O", "4e", 0.2444, 0.2378, 0.2057], ["O", "4e", 0.2486, 0.5558, 0.4472], ["O", "4e", 0.2488, 0.0536, 0.1996], ["O", "4e", 0.2533, 0.651, 0.2184], ["O", "4e", 0.255, 0.7384, 0.4544], ["O", "4e", 0.2586, 0.5521, 0.9607], ["O", "4e", 0.2601, 0.1499, 0.4609], ["O", "4e", 0.4805, 0.1485, 0.1283], ["O", "4e", 0.4921, 0.1534, 0.6201], ["O", "4e", 0.4935, 0.5497, 0.6083], ["O", "4e", 0.4955, 0.2432, 0.383], ["O", "4e", 0.4975, 0.5592, 0.1049]], "relaxed_in": "r²SCAN", "starting_structure": "a measured one from the Crystallography Open Database", "before_relaxation": {"space_group": "P2_1/c", "cell": {"a": 8.924, "b": 13.812, "c": 9.548, "beta": 90.03}, "sites": [["Be", "4e", 0.1557, 0.1441, 0.1254], ["Be", "4e", 0.3444, 0.645, 0.3722], ["Al", "4e", 0.0586, 0.1494, 0.4588], ["Al", "4e", 0.1229, 0.6407, 0.5451], ["Al", "4e", 0.1289, 0.5412, 0.2797], ["Al", "4e", 0.1301, 0.7484, 0.2944], ["Al", "4e", 0.1405, 0.542, 0.8074], ["Al", "4e", 0.1456, 0.1559, 0.7904], ["Al", "4e", 0.3535, 0.6554, 0.0389], ["Al", "4e", 0.3653, 0.0397, 0.0301], ["Al", "4e", 0.3657, 0.0426, 0.5586], ["Al", "4e", 0.3702, 0.2484, 0.0456], ["Al", "4e", 0.3768, 0.1405, 0.2951], ["Al", "4e", 0.4433, 0.6489, 0.7055], ["O", "4e", 0.0005, 0.059, 0.852], ["O", "4e", 0.0046, 0.7432, 0.6312], ["O", "4e", 0.008, 0.0497, 0.3624], ["O", "4e", 0.0087, 0.6556, 0.8692], ["O", "4e", 0.02, 0.6464, 0.3767], ["O", "4e", 0.2416, 0.6487, 0.7108], ["O", "4e", 0.245, 0.0557, 0.7097], ["O", "4e", 0.2454, 0.1501, 0.9704], ["O", "4e", 0.2447, 0.2379, 0.206], ["O", "4e", 0.2482, 0.5555, 0.4472], ["O", "4e", 0.2492, 0.0535, 0.1999], ["O", "4e", 0.2531, 0.651, 0.2179], ["O", "4e", 0.2548, 0.7387, 0.4546], ["O", "4e", 0.259, 0.552, 0.961], ["O", "4e", 0.2604, 0.1498, 0.461], ["O", "4e", 0.4797, 0.1485, 0.1285], ["O", "4e", 0.4919, 0.1533, 0.6204], ["O", "4e", 0.4936, 0.5497, 0.608], ["O", "4e", 0.4957, 0.2431, 0.3832], ["O", "4e", 0.4972, 0.5592, 0.1052]]}}, "measured": ["The calculation began from the structure of COD 1531069 (Alimpiev et al., Journal of Crystal Growth, 2002)."], "notes_on_the_results": {"notes": ["Relaxed BeAl₆O₁₀: space group P2_1/c, 136 atoms in the primitive cell, 8.66 Å³ per atom, 3.73 g/cm³", "Neighbours: Be1 and Be2 have 4 O at 1.56 to 1.70 Å [BeO₄ tetrahedron, angles 97 to 122°]. Al1 and Al12 have 4 O at 1.72 to 1.81 Å [AlO₄ tetrahedron, angles 106 to 117°]. Al2, Al3, Al4, Al8, Al10 and Al11 have 6 O at 1.82 to 2.05 Å [AlO₆ octahedron, uneven bonds, angles 79 to 104°]. Al5, Al6, Al7 and Al9 have 6 O at 1.81 to 2.05 Å [AlO₆ octahedron, uneven bonds, angles 77 to 105°]. O1, O2, O4, O17, O19 and O20 have 4 Al at 1.75 to 2.05 Å. O3 and O18 have 3 Al at 1.72 to 1.84 Å. O5, O8, O9, O10, O11, O12, O13 and O16 have 1 Be at 1.56 to 1.70 Å and 3 Al at 1.84 to 2.05 Å. O6 and O15 have 4 Al at 1.80 to 1.99 Å. O7 and O14 have 3 Al at 1.81 to 1.87 Å. The shortest Be–Al distance is 2.50 Å and Al–Al 2.70 Å.", "Formation energy: −3.272 eV per atom, from hcp Be (space group P6_3/mmc), fcc Al (space group Fm-3m) and O₂ molecules.", "Cohesive energy: 6.43 eV per atom, from free atoms. The elements' own are Be 3.80, Al 3.59, O 2.84.", "Magnetism: no moments survive from a start with parallel spins.", "Band gap (r²SCAN): 6.39 eV, direct, at Γ. The valence bands are as high at a point near k = (0.13, 0, 0.42), to within 0.01 eV. Here k is in the reciprocal axes of the conventional cell."]}, "run_times": {"this_calculation": ["The learned potential PET-MAD, first guess at the structure, which DFT may not use (136 atoms): 37 s on 4 vCPUs (AMD EPYC).", "r²SCAN single point, 2 runs (136 atoms): 50 s (8 k-points, spin-polarised) and 53 s (36 k-points) on 16 vCPUs.", "r²SCAN relaxation (136 atoms, 8 k-points, 4 steps): 30 s on 16 vCPUs (Intel Xeon).", "r²SCAN single point with band energies, 2 runs (136 atoms, 8 k-points): 40 s (bands at 16 k-points) and 3.4 min (bands at 54 k-points) on 16 vCPUs.", "Together these used 1.7 vCPU-hours."]}}